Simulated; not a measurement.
{"formula": "SrIn2As", "space_group": "Amm2", "property": "plasma frequency and Fermi velocity", "method": {"name": "r²SCAN+rVV10", "program": "The DFT code and BoltzTraP2 26.3.1", "known_error": "In our tests on 28 metals, its plasma frequencies missed the measured ones by 13% in the median and were mostly too high, most of all in the magnets Fe and FeSn, at 1.7 and 2.6 times the measured."}, "notes": ["BoltzTraP2 interpolated the bands from 288 irreducible k-points. The sums over the Fermi surface are at 300 K, without spin–orbit coupling. The plasma frequency is Drude's, unscreened. All electrons are taken to have one mean free path λ, which isn't calculated. Correlations that make electrons heavier are left out."], "values": {"plasma_frequency_eV": 4.36, "rms_fermi_velocity_1e5_m_per_s": 8.04, "resistivity_times_mean_free_path_1e-16_ohm_m2": 21.6, "lowest_plasma_frequency_eV": 3.29, "highest_plasma_frequency_eV": 5.22, "resistivity_times_mean_free_path_along_best_axis_1e-16_ohm_m2": 16.1, "resistivity_times_mean_free_path_along_worst_axis_1e-16_ohm_m2": 33.8}, "structure": {"cell": {"a": 4.006, "b": 4.72, "c": 11.79}, "sites": [["Sr", "2a", 0, 0, 0], ["In", "2a", 0, 0, 0.2832], ["In", "2b", 0.5, 0, 0.7004], ["As", "2b", 0.5, 0, 0.46]], "relaxed_in": "r²SCAN+rVV10", "starting_structure": "a calculated one from the Alexandria database"}, "ground_state": {"method": "r²SCAN+rVV10", "program": "dft", "energy_above_hull_meV_per_atom": 132, "magnetic_order": "none"}, "notes_on_the_results": {"notes": ["The plasma frequency is 5.22 eV along a, 4.34 along b and 3.29 along c, with a root mean square of 4.36. On their own k-mesh, these sums have 0.31 states per eV and atom at the Fermi level.", "The resistivity times λ is 16.1 × 10⁻¹⁶ Ω m² along a, 21.2 along b and 33.8 along c, with a harmonic mean of 21.6."]}, "run_times": {"this_property": ["r²SCAN+rVV10 single point with band energies (4 atoms, 400 k-points, bands at 115 k-points): 22 s on 4 vCPUs (Intel Xeon).", "r²SCAN+rVV10 single point with band energies, 2 runs (4 atoms, 400 k-points): 8 s (bands at 288 k-points) and 8 s (bands at 320 k-points) on 16 vCPUs.", "BoltzTraP2, band interpolation and Boltzmann transport, 2 runs (4 atoms, 3 bands): 10 s (115 irreducible k-points) and 10 s (288 irreducible k-points) on 4 vCPUs (AMD EPYC).", "Together these used 7.1 vCPU-minutes."]}}